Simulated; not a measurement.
{"formula": "ScGa", "space_group": "Cmmm", "property": "plasma frequency and Fermi velocity", "method": {"name": "r²SCAN", "program": "The DFT code and BoltzTraP2 26.3.1", "known_error": "In our tests on 28 metals, its plasma frequencies missed the measured ones by 13% in the median and were mostly too high, most of all in the magnets Fe and FeSn, at 1.7 and 2.6 times the measured."}, "notes": ["BoltzTraP2 interpolated the bands from 1560 irreducible k-points. The sums over the Fermi surface are at 300 K, without spin–orbit coupling. The plasma frequency is Drude's, unscreened. All electrons are taken to have one mean free path λ, which isn't calculated. Correlations that make electrons heavier are left out.", "These are the figures of the magnetic order that is given, and can change much with that order."], "caution": "The crystal's structure or ground state is in some doubt; see the notes after the results.", "structure": {"cell": {"a": 6.327, "b": 7.729, "c": 3.044}, "sites": [["Sc", "4i", 0, 0.2246, 0], ["Ga", "4h", 0.2892, 0, 0.5]], "relaxed_in": "r²SCAN", "starting_structure": "a calculated one from the Alexandria database"}, "values": {"plasma_frequency_eV": 3.52, "rms_fermi_velocity_1e5_m_per_s": 4.46, "resistivity_times_mean_free_path_1e-16_ohm_m2": 20.3, "lowest_plasma_frequency_eV": 3.19, "highest_plasma_frequency_eV": 4.02, "resistivity_times_mean_free_path_along_best_axis_1e-16_ohm_m2": 16.9, "resistivity_times_mean_free_path_along_worst_axis_1e-16_ohm_m2": 23.4}, "ground_state": {"method": "r²SCAN", "program": "dft", "energy_above_hull_meV_per_atom": 36, "magnetic_order": "antiferromagnetic"}, "notes_on_the_results": {"notes": ["The plasma frequency is 4.02 eV along c, 3.30 along a and 3.19 along b, with a root mean square of 3.52. On their own k-mesh, these sums have 0.44 states per eV and atom at the Fermi level.", "The resistivity times λ is 16.9 × 10⁻¹⁶ Ω m² along c, 21.7 along a and 23.4 along b, with a harmonic mean of 20.3.", "The remaining notes are on the crystal's structure and ground state.", "The crystal lies 36 meV per atom above another structure of this formula, a measured one (COD 2310243) in space group Cmcm.", "DFT often gives a metal weak moments that the real one lacks, so this one's may not be real."]}, "run_times": {"this_property": ["r²SCAN single point with band energies, 8 runs (8 atoms, 1,440 k-points, spin-polarised): from 21 s (bands at 96 k-points) to 34 s (bands at 780 k-points) on 16 vCPUs (AMD EPYC), summing to 3.5 min.", "BoltzTraP2, band interpolation and Boltzmann transport, 4 runs (8 atoms, 12 bands): from 8 s (96 irreducible k-points) to 21 s (1,560 irreducible k-points) on 4 vCPUs (AMD EPYC), summing to 51 s.", "Together these used 59 vCPU-minutes."]}}